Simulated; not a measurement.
{"what": "Modifying a surface, as before an etch: added HF, on β-Si₃N₄(0001) with 6.0 NH₂ and 6.0 NH per nm²", "coverage": "4 HF molecules in the cell, which is 2.7 per nm², or 4/3 for each (1×1) cell of the unreconstructed face", "series": "The coverage changes, through 1, 2, 4, 6 and 8 in the cell.", "method": "Plane-wave PAW DFT in our DFT code, with a smooth cutoff centred on 570 eV, a Γ-centred 2×2 mesh, a dipole correction, and Gaussian smearing of 0.02 eV, extrapolated to zero. Slabs and gases were relaxed in r²SCAN+rVV10. RPBE, rev-vdW-DF2 and HSE06 are single points on the r²SCAN+rVV10 structures and lattice, and of those only rev-vdW-DF2 has dispersion. The cell keeps the untreated lattice, so a modified layer can be strained. Energies have no zero-point, thermal or spin–orbit terms, and none is a barrier. Each slab's energy had a search for lower electronic states, spin-polarised ones included (a lighter one in HSE06). Each gas is the lowest of a few shapes, in each functional's own lowest spin, which needn't be the measured ground state.", "starting_surface": "H₄₅N₆₉Si₄₅, over 149.9 Å². The slab was cut from the bulk crystal, with five atomic planes. Its lowest layers are held at the bulk's places, and their cut bonds are capped with H. Its top was annealed with the learned potential PET-MAD-S 1.6, and r²SCAN+rVV10 then chose among several forms. The crystal's own narrow channels run straight through the slab, to its held back.", "search": "Basin hopping with short anneals, on the learned potentials PET-MAD-XS and PET-MAD-S (1.6), which have no spin, tried 7,019 structures, with the added atoms on the surface, in its bonds and beneath it. The lowest structures at a neighbouring coverage (after a further search) and with other added elements were also tried here, first on a learned potential. The structure shown was missed by this coverage's own search, and found by a further search from a neighbouring coverage's lowest. The surface's own atoms could move, but none was added or lost. A structure didn't count if a molecule had come off (but for a hydride that hydrogen bonds hold), if two like added atoms had bonded, if one lay among the held atoms, or if it stood over 6 Å above the starting top. DFT calculated 24 of them and relaxed 20, with PET-MAD-S choosing the optimiser's steps. The lowest in this cell needn't be the real surface's form, nor one that it can reach.", "known_errors": "This surface's values haven't been checked against measurements. On elemental metals, r²SCAN+rVV10 overbound 14 measured adatoms by a mean 12% of their bonds (0.41 eV), and RPBE erred by 5%. Against nine measured enthalpies of reactions among main-group gases, the bare electronic energies were off by a mean 2% (0.16 eV) in r²SCAN+rVV10, 8% in RPBE, 5% in rev-vdW-DF2 and 2% in HSE06. Against four of tungsten's fluorides, which also lack spin–orbit coupling, r²SCAN+rVV10 overbound by a mean 7% (0.9 eV). Removal energies haven't been checked against measurements, and aren't etch rates. They can jump by several eV between coverages, with how well the hole heals. Of about 1,600 whose remaining atoms another calculation also reached, a fifth were over 10% lower with the rest in its lowest known form. RPBE's removal energies can be far below the others'. In one test each on Si, TiN and HfO₂, relaxing the slabs in RPBE at its own volume raised them by 1, 5 and 19% (up to 0.65 eV), which closed under a fifth of that difference. A second search, twice as hard and from another seed, ended over 0.05 eV a cell above or below the first in 3 of 78 plain overlayers, and in 33 of 76 rebuilt layers. Those 33 differed by a median 3% of the mean reaction energy (0.04 eV), and four by over 10%. On the same structures and one k-point, VASP differed from our DFT code by a mean 0.7% in both 173 reaction energies (0.01 eV) and 100 removal energies (0.03 eV).", "lowest_structure_in_r²SCAN+rVV10": "The added atoms lie on the surface, and break none of its back bonds. Still whole: 0 of the 4 HF. Formed, and still on the surface: 4 NH₃.", "reaction_energies_eV (negative is downhill)": [{"reaction": "HF(g) → HF(surface, split or whole)", "mean_from_the_starting_surface": {"r²SCAN+rVV10": -1.46, "RPBE": -1.21, "rev-vdW-DF2": -1.33, "HSE06": -1.29}, "methods_on_its_sign": "they agree", "mean_from_2_to_4_in_the_cell": {"r²SCAN+rVV10": -1.46, "RPBE": -1.19, "rev-vdW-DF2": -1.32, "HSE06": -1.29}}], "taking_off_an_atom": {"about": "The energy to take one atom of the surface into the gas, alone or with ligands from within 5 Å. PET-MAD-S ranked up to 12 unlike atoms that have enough within that reach, mostly with only their own and the nearest others, and DFT relaxed what the easiest of those left behind. That had no further search, so each value is an upper bound on its reaction's energy in this cell. A lone atom was taken from a modified site. Bonds and moves are net changes, since a like atom can drop into the hole. Only these products were tried.", "from_this_surface": [{"leaves_as": "NH₃(g)", "its_unpaired_electrons_in_r²SCAN+rVV10": 0, "energy_eV": {"r²SCAN+rVV10": 0.47, "RPBE": 0.06, "rev-vdW-DF2": 0.41, "HSE06": 0.25}, "methods_on_the_sign": "they agree", "its_ligands": "It had 3 of its 3 ligands already.", "atoms_tried": 12, "largest_move_of_the_rest_Å": 0.37}]}, "the_modified_layer": {"about": "All in r²SCAN+rVV10, as means over each group. For the surface's own atoms, two numbers are the values before and after the modification. Bonds are judged by distance. A back bond joins two of the starting surface's atoms, other than H and terminal groups, and counts as broken once it's 25% longer or another atom has gone into it. ICOHP (more negative for a stronger covalent bond, and not a bond energy) and the bond order ICOBI come from our DFT code's own, still provisional projection, and compare only between bonds of the same elements. Bader's charges are left out where their basins are in doubt. Löwdin's depend on the projection, and show only trends.", "added_atoms": [{"atoms": "4 F, bonded to 1 Si", "height_over_those_Å": 1.3, "Bader_charge_e": -0.89, "Löwdin_charge_e": -0.5, "F–Si": {"length_Å": 1.61, "ICOHP_eV": -8.49, "ICOBI": 0.62}}, {"atoms": "4 H, bonded to 1 N", "height_over_those_Å": 0.65, "Bader_charge_e": 0.37, "Löwdin_charge_e": 0.32, "H–N": {"length_Å": 1.015, "ICOHP_eV": -8.92, "ICOBI": 0.89}}], "lowest_and_highest_added_atom_over_the_starting_top_Å": [-1.03, 2.23], "mean_distance_to_the_nearest_like_added_atom_Å": {"H": 2.74, "F": 4.33}, "the_surface's_atoms": [{"atoms": "4 lifted N, bonded to 1 H of the added atoms", "rise_Å": 1.89, "Bader_charge_e": [-1.57, -1.11], "change_of_Löwdin_charge_e": 0.09}, {"atoms": "4 Si, bonded to 1 F of the added atoms", "rise_Å": -0.06, "Bader_charge_e": [3.22, 3.26], "change_of_Löwdin_charge_e": 0.14, "back_bonds_an_atom": {"before": 3.0, "kept": 3.0}, "kept_back_bonds": {"to": "N", "length_Å": [1.723, 1.706], "ICOHP_eV": [-8.21, -8.5], "ICOBI": [0.793, 0.817]}}], "broken_back_bonds_in_the_cell": 0, "held_by_hydrogen_bonds_alone": {"NH₃": 4}}, "levels_eV": {"about": "The edges are the highest filled and lowest empty levels on the mesh, from the vacuum over the top face. The whole slab's are often states of its untreated back, so the upper half's take only levels with a third or more of their weight above about the starting slab's middle, and can jump by 1 eV or more as a level crosses that share. They are a thin slab's, which may be surface states, and aren't the bulk's ionisation energy or electron affinity.", "edges": {"r²SCAN+rVV10": {"before": {"whole_slab": [-4.25, -0.52], "upper_half": [-4.41, -0.52]}, "after": {"whole_slab": [-4.62, -0.58], "upper_half": [-4.71, -0.58]}}, "HSE06": {"before": {"whole_slab": [-4.84, -0.63], "upper_half": [-5.01, -0.63]}, "after": {"whole_slab": [-5.25, -0.7], "upper_half": [-5.34, -0.7]}}}, "rise_of_the_vacuum_level_over_the_held_atoms'_potential": {"r²SCAN+rVV10": 0.39, "RPBE": 0.38, "rev-vdW-DF2": 0.37, "HSE06": 0.42}}, "other_structures": {"others_that_r²SCAN+rVV10_relaxed_to_within_0.01_to_0.2_eV_a_cell": 4, "some_with_other_sites_or_bonds (which needn't be the next lowest)": [{"r²SCAN+rVV10_energy_above_this_one_eV_a_cell": 0.97, "added_atoms": "3 H bonded to 1 N; 2 F bonded to 1 Si; 1 F bonded to 1 H; 1 F held by hydrogen bonds alone; 1 H bonded to 1 F and 1 N. Broken bonds of the surface's own: 0."}, {"r²SCAN+rVV10_energy_above_this_one_eV_a_cell": 1.0, "added_atoms": "4 H bonded to 1 N; 2 F bonded to 1 Si; 2 F held by hydrogen bonds alone. Broken bonds of the surface's own: 0."}, {"r²SCAN+rVV10_energy_above_this_one_eV_a_cell": 1.76, "added_atoms": "4 H bonded to 1 N; 3 F bonded to 1 Si; 1 F held by hydrogen bonds alone. Broken bonds of the surface's own: 2."}]}, "structure": {"about": "Relaxed in r²SCAN+rVV10, in Cartesian Å, and without its 81 deepest atoms.", "cell": [[13.158, 0.0, 0.0], [-6.579, 11.395, 0.0], [0.0, 0.0, 29.0]], "added": ["H 2.38 11.07 13.51", "H -4.14 7.31 13.51", "H 8.79 2.19 12.45", "H -4.33 9.82 12.43", "F 2.01 1.44 10.27", "F 8.58 5.23 10.27", "F 2.02 9.02 10.26", "F 0.19 5.13 10.25"], "others": ["H 9.83 3.37 12.89", "H -3.19 10.92 12.84", "N 2.12 11.22 12.54", "N 8.74 7.46 12.54", "H 1.75 10.33 12.22", "H 8.36 6.58 12.21", "N 9.32 2.99 12.11", "N -3.80 10.61 12.09", "H 2.98 11.36 12.02", "H -3.56 7.59 12.00", "H -4.44 11.37 11.90", "H 8.66 3.69 11.80", "H 3.81 4.68 11.28", "H 7.25 0.92 11.26", "H 7.26 8.52 11.26", "H 10.51 1.69 10.94", "H -2.63 9.32 10.90", "H 6.21 2.10 10.71", "H 6.17 9.67 10.71", "H 5.30 5.12 10.64", "H -1.16 8.62 10.61", "H 12.00 1.03 10.61", "N 11.00 0.90 10.53", "N -2.16 8.50 10.53", "N 6.75 1.29 10.46", "N 6.75 8.88 10.45", "N 4.33 4.92 10.45", "H -4.01 10.64 9.81", "H 9.18 3.03 9.80", "H -1.93 5.76 9.80", "H 2.77 6.64 9.72", "H 4.38 1.85 9.72", "H 4.37 9.44 9.71", "H -0.54 2.96 9.70", "H -0.50 10.65 9.65", "H 6.10 6.88 9.63", "N 2.20 3.82 9.16", "N 8.77 0.02 9.14", "N -4.39 7.62 9.14", "Si 10.48 0.23 9.05", "Si -2.67 7.83 9.04", "Si 3.91 4.04 9.03", "Si 7.71 1.38 9.03", "Si 7.71 8.98 9.03", "Si 1.16 5.17 8.97", "Si 1.54 9.85 8.96", "Si 1.55 2.25 8.96", "Si 8.13 6.06 8.95", "N 6.44 6.20 8.95", "N 2.12 6.56 8.95", "N -0.14 10.00 8.95", "N -0.14 2.41 8.94", "N -4.46 10.37 8.94", "N 8.71 2.76 8.94", "N 4.57 2.47 8.93", "N 4.57 10.05 8.93", "N -1.99 6.27 8.93", "N 4.38 7.59 7.66", "N 4.39 0.00 7.66", "N -2.19 3.80 7.66", "Si -3.91 11.20 7.56", "Si -1.17 10.00 7.56", "Si 5.42 6.20 7.56", "Si 2.66 7.41 7.56", "Si 9.25 3.61 7.56", "N 10.98 1.00 7.56", "Si -1.17 2.40 7.56", "N 4.41 4.80 7.56", "Si 5.08 1.59 7.56", "Si -1.51 5.39 7.56", "Si 5.08 9.18 7.56", "N 6.80 1.41 7.56", "N -2.19 8.61 7.56", "N 6.79 9.00 7.55", "N 1.98 1.40 7.54", "N 0.22 5.19 7.54", "N 1.97 8.99 7.54", "N 8.56 5.19 7.54"]}, "run_times": ["r²SCAN+rVV10 relaxation of the starting surface in our DFT code, with other functionals' single points (159 atoms): 418 s on 16 vCPUs (AMD EPYC).", "r²SCAN+rVV10 relaxations of a gas in our DFT code, with other functionals' single points, 2 runs (2 to 4 atoms): 56 to 1,851 s each on 8 vCPUs (AMD EPYC).", "relaxations with the treatment undone, on the learned potential PET-MAD-S (1.6): 173 s on 16 vCPUs (AMD EPYC 9755).", "HSE06 single points in our DFT code, from r²SCAN+rVV10's states, 2 runs (159 to 167 atoms): 39 to 63 s each on one H100.", "basin hopping on the learned potentials PET-MAD-XS and PET-MAD-S (1.6), 6 runs (167 atoms): 4,426 to 8,931 s each on 16 vCPUs (AMD EPYC, Intel Xeon).", "r²SCAN+rVV10 relaxations of a coverage's candidates in our DFT code, with other functionals' single points, 3 runs (167 atoms): 1,414 to 2,516 s each on 16 vCPUs (AMD EPYC, AMD EPYC 9755, Intel Xeon 6975P-C).", "relaxations with a learned potential, and not DFT, 3 runs (167 atoms): 2 to 6 s each on one shared H100.", "r²SCAN+rVV10 relaxations of the surfaces that products leave behind, in our DFT code, with other functionals' single points (163 atoms): 2,068 s on 16 vCPUs (AMD EPYC 9755)."]}